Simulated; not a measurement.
{"formula": "Ca4SnTe5", "space_group": "I4/mmm", "property": "relaxed structure and formation energy", "method": {"name": "r²SCAN+rVV10", "program": "our DFT code", "known_error": "On compounds with a large volume per atom in our tests, it missed measured formation enthalpies by 0.06 eV per atom and volumes by 1.7% on average. Its competing phases and elements may have used one too. Put on one zero, their energies agreed within 0.13 meV per atom in nine of ten, but about one magnetic run in fifty ended in another state."}, "notes": ["A learned potential took the relaxation's first steps, and DFT finished it. No distortion of lower symmetry was looked for, except any that an order of spins or orbitals brings, so the crystal may be unstable against one.", "The values with spin–orbit coupling rest on a further run, with no atom moved. All the others leave it out. In our tests on six compounds, our DFT code and VASP differed by 0.01 eV per atom on average in the coupling's effect on the formation energy.", "The hull is built from a list of measured and predicted phases of these elements, in the same method. Most of those were relaxed by a learned potential and then loosely by DFT, which in a few left the potential's cell as it was.", "A label such as Ca1 counts that element's sites, in the structure's order.", "The formation energy is relative to fcc Ca, grey Sn and trigonal Te.", "Our list of phases has no other structure of this formula, so none was compared.", "Without spin–orbit coupling, a narrow gap in r²SCAN+rVV10 of a compound of Sb, Te, Hg or Tl can be too wide as well as too narrow.", "With spin–orbit coupling a gap in r²SCAN+rVV10 is usually too narrow, so it needn't be nearer the real one than the gap without."], "structure": {"cell": {"a": 4.487, "c": 31.831}, "sites": [["Ca", "4e", 0, 0, 0.2003], ["Ca", "4e", 0, 0, 0.3999], ["Sn", "2a", 0, 0, 0], ["Te", "2b", 0, 0, 0.5], ["Te", "4e", 0, 0, 0.1001], ["Te", "4e", 0, 0, 0.3]], "relaxed_in": "r²SCAN+rVV10", "before_relaxation": {"source": "a calculated one from the Alexandria database", "space_group": "I4/mmm", "cell": {"a": 4.523, "c": 32.091}, "sites": [["Ca", "4e", 0, 0, 0.2004], ["Ca", "4e", 0, 0, 0.3998], ["Sn", "2a", 0, 0, 0], ["Te", "2b", 0, 0, 0.5], ["Te", "4e", 0, 0, 0.1003], ["Te", "4e", 0, 0, 0.2999]]}}, "values": {"formation_energy_eV_per_atom": -1.589, "energy_above_hull_meV_per_atom": 9, "cohesive_energy_eV_per_atom": 4.07, "band_gap_eV": 0.84, "gap_is_direct": true, "least_direct_gap_eV": 0.84, "density_g_per_cm3": 4.75, "volume_Å3_per_atom": 32.04, "magnetic_order": "none", "formation_energy_with_spin_orbit_eV_per_atom": -1.578, "band_gap_with_spin_orbit_eV": 0.69, "least_direct_gap_with_spin_orbit_eV": 0.69, "dimensions_of_bonding": 3, "is_polar": false, "nearest_neighbours_Å": {"Ca–Te": 3.17, "Sn–Te": 3.17}, "neighbours": {"Ca1": "6 Te (5 at 3.17 and 1 at 3.19 Å) [CaTe₆ octahedron]", "Ca2": "6 Te (4 at 3.17, 1 at 3.18 and 1 at 3.19 Å) [CaTe₆ octahedron]", "Sn": "6 Te (4 at 3.17 and 2 at 3.19 Å) [SnTe₆ octahedron]", "Te1": "4 Sn at 3.17 Å and 2 Ca at 3.19 Å", "Te2": "5 Ca (4 at 3.17 and 1 at 3.19 Å) and 1 Sn at 3.19 Å", "Te3": "6 Ca (5 at 3.17 and 1 at 3.18 Å)"}, "lowest_mixture_of_other_formulas": [{"formula": "CaTe", "space_group": "Fm-3m", "share_of_atoms": 0.8, "formation_energy_eV_per_atom": -1.927, "structure_is_from": "the Materials Project"}, {"formula": "SnTe", "space_group": "Fm-3m", "share_of_atoms": 0.2, "formation_energy_eV_per_atom": -0.283, "structure_is_from": "the Materials Project"}], "energy_above_that_mixture_meV_per_atom": 9}, "notes_on_the_results": {"notes": ["Through its 6 Te, Ca1 shares edges with 12 Ca, and corners with 5 Ca (Ca–Te–Ca 180°) and 1 Sn. Through its 6 Te, Ca2 shares edges with 8 Ca and 4 Sn, and corners with 6 Ca (Ca–Te–Ca 180°). Through its 6 Te, Sn shares edges with 8 Ca and 4 Sn, and corners with 2 Ca and 4 Sn (Sn–Te–Sn 180°).", "The relaxed crystal is itself among the listed phases, one from Alexandria.", "No moments survive from a start with parallel spins.", "The band gap is direct, at the zone-boundary point k = (0.5, 0, 0.5). Here k is in the reciprocal axes of the conventional cell."]}, "run_times": {"relaxation_and_ground_state": ["The learned potential PET-MAD, first guess at the structure, which DFT may not use (10 atoms): 12 s on 4 vCPUs (AMD EPYC).", "Our DFT code, r²SCAN+rVV10 single point, 3 runs (10 atoms): from 12 s (49 k-points) to 20 s (144 k-points) on 4 vCPUs (AMD EPYC), summing to 45 s.", "Our DFT code, r²SCAN+rVV10 relaxation (10 atoms, 25 k-points, 4 steps): 14 s on 4 vCPUs (AMD EPYC).", "Our DFT code, r²SCAN+rVV10 single point with band energies, 2 runs (10 atoms, 81 k-points): 9 s (bands at 60 k-points) and 10 s (bands at 40 k-points) on 16 vCPUs (AMD EPYC).", "Our DFT code, r²SCAN+rVV10 single point with band energies, 4 runs (10 atoms, 81 k-points): from 16 s (bands at 15 k-points) to 33 s (bands at 36 k-points) on 4 vCPUs (AMD EPYC), summing to 89 s.", "Our DFT code, r²SCAN+rVV10+SOC single point with band energies, 2 runs (10 atoms, 49 k-points): 11 s (bands at 8 k-points) and 54 s (with a search for the band edges over many further k-points) on 16 vCPUs (AMD EPYC).", "Together these used 33 vCPU-minutes."]}}